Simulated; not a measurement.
{"formula": "Ca2GeS3", "space_group": "Immm", "property": "electronic permittivity and Born charges", "method": {"name": "HSE06 perturbation theory, with the ions held, on the structure from r²SCAN", "program": "dft", "known_error": "In our tests of HSE06 on 19 crystals without moments, the electronic permittivity was typically 2% from the measured one, and at worst 35% too low."}, "notes": ["The indices and the reflectance, at normal incidence, hold well below the gap and above the vibrations, and the polarisability is by Clausius and Mossotti's relation. A single permittivity is a mean over directions, and the single index and the reflectance follow from the mean electronic permittivity. The principal indices are listed lowest first, and the birefringence is their spread.", "Tensors have x along a and y in the plane of a and b, and a Born tensor is that of the atom at its site's listed position, with a row for each direction of the field. An element's sites are numbered in the structure's order.", "The remaining notes are on the crystal's structure and ground state.", "The gap in r²SCAN is typically 20 to 30% too narrow, by our tests."], "caution": "Some of these results are doubtful; see the notes after them.", "values": {"electronic_permittivity": 7.45, "refractive_index": 2.73, "principal_refractive_indices": [2.486, 2.609, 3.058], "birefringence": 0.572, "reflectance_below_the_gap": 0.215, "electronic_polarisability_Å3_per_formula_unit": 21.7, "electronic_permittivity_tensor": [[6.81, 0, 0], [0, 9.35, 0], [0, 0, 6.18]], "born_charges_e": [{"site": "Ca", "mean": 2.3, "tensor": [[2.23, 0, 0], [0, 2.12, 0], [0, 0, 2.56]]}, {"site": "Ge", "mean": 4.39, "tensor": [[4.6, 0, 0], [0, 5.36, 0], [0, 0, 3.21]]}, {"site": "S1", "mean": -3.32, "tensor": [[-2.15, 0, 0], [0, -5.62, 0], [0, 0, -2.2]]}, {"site": "S2", "mean": -2.84, "tensor": [[-3.45, 0, 0], [0, -1.98, 0], [0, 0, -3.07]]}]}, "structure": {"cell": {"a": 3.977, "b": 5.61, "c": 11.949}, "sites": [["Ca", "4i", 0, 0, 0.3341], ["Ge", "2a", 0, 0, 0], ["S", "2d", 0.5, 0, 0.5], ["S", "4j", 0.5, 0, 0.1624]], "relaxed_in": "r²SCAN", "starting_structure": "a calculated one from the Alexandria database"}, "ground_state": {"method": "r²SCAN", "program": "dft", "energy_above_hull_meV_per_atom": 107, "magnetic_order": "none"}, "notes_on_the_results": {"notes": ["Those differ slightly, which adds to the error of any difference between the runs, and can by itself fail a check.", "The field's first k-mesh was too coarse, so HSE06's response is from a finer one.", "The structure's stability wasn't tested in HSE06. In r²SCAN a vibration at Γ is imaginary, at 176i cm⁻¹."]}, "run_times": {"this_property": ["HSE06 single point (6 atoms, 48 k-points): 5 s on 16 vCPUs (AMD EPYC).", "HSE06 DFPT permittivity and Born charges with their ground state (6 atoms, 48 k-points): 9.5 min on 16 vCPUs (Intel Xeon).", "HSE06 DFPT permittivity and Born charges with their ground state (6 atoms, 135 k-points, 1,152-point k-mesh for the field's response in a reduced basis, 3×3×3 k-mesh for the exact exchange in that response): 13 min on 32 vCPUs (Intel Xeon).", "r²SCAN DFPT permittivity and Born charges with their ground state (6 atoms, 48 k-points): 73 s on 4 vCPUs (Intel Xeon).", "r²SCAN DFPT permittivity and Born charges with their ground state (6 atoms, 120 k-points, 1,875-point k-mesh for the density and further k-points of its own for the field's response): 54 s on 16 vCPUs (Intel Xeon).", "Together these used 10 vCPU-hours."]}}